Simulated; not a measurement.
{"formula": "ZnCr2O4", "space_group": "Fd-3m", "property": "the electronic and static permittivities, Born charges and optical vibrations at Γ", "method": {"name": "the dielectric response, starting from the crystal as relaxed in r²SCAN+rVV10", "program": "our DFT code", "run_in": "PBEsol+U", "as_run": ["Perturbation theory here doesn't take r²SCAN+rVV10 with spin, so the crystal was relaxed again in PBEsol+U, with a U of 2.8 eV on Cr. Its cell is then 0.7% larger, and its gap on the k-mesh is 2.73 eV."], "in_general": "Perturbation theory gives the electronic permittivity and Born charges, without dispersion corrections. Where it can't take the ground state's functional, the crystal is relaxed in another. Harmonic vibrations give the ions' part. Against measurements, r²SCAN's electronic permittivity was typically 5% off (HSE06's 2%), at worst 31% high or 66% low, and the top frequency 3%. Across 120 crystals, r²SCAN's static permittivity was typically 4% off below 20, and 21% above. Our DFT code gives the electrons' response and force constants. A repeat uses VASP. Our own scripts take slopes where VASP gives only forces or Berry phases, impose symmetry and sum rules, find the modes, and apply Gonze and Lee's formulas.", "caveats": ["In our tests on other crystals, without a U, PBEsol's electronic permittivity was typically 10% above measurement, and more at narrow gaps."]}, "notes": ["Our DFT code calculated the response to a field and the vibrations at Γ by perturbation theory in PBEsol+U, for the relaxed crystal, in its magnetic order and averaged over that order's domains."], "values": {"electronic_permittivity": 5.23, "static_permittivity": 9.9, "refractive_index": 2.287, "birefringence": 0, "lowest_optical_vibration_at_Γ_in_cm⁻¹": 178, "highest_vibration_at_Γ_without_the_longitudinal_shift_in_cm⁻¹": 665, "highest_vibration_at_Γ_with_the_longitudinal_shift_in_cm⁻¹": 686}, "structure": {"origin_choice": 2, "cell": {"a": 8.294}, "sites": [["Zn", "8a", 0.125, 0.125, 0.125], ["Cr", "16d", 0.5, 0.5, 0.5], ["O", "32e", 0.261, 0.261, 0.261]], "relaxed_in": "r²SCAN+rVV10", "starting_structure": "a measured one from the Crystallography Open Database"}, "notes_on_the_results": {"notes": ["Perturbation theory here doesn't take r²SCAN+rVV10 with spin, so the crystal was relaxed again in PBEsol+U, with a U of 2.8 eV on Cr. Its cell is then 0.7% larger, and its gap on the k-mesh is 2.73 eV. In our tests on other crystals, without a U, PBEsol's electronic permittivity was typically 10% above measurement, and more at narrow gaps.", "Electronic permittivity ε∞, with the ions held: 5.23. Well below the gap and above the vibrations, the mean gives a refractive index of 2.287.", "Born charges in e, as means over directions: Zn +2.30, Cr +2.89 (principal values +2.29, +2.29 and +4.10), O −2.02.", "Static permittivity, with the ions free and the cell held: 9.85. Of the 4.62 that the ions add to the mean, 2.99 comes from the vibration at 495 cm⁻¹ (kinetic energy 66% O and 34% Cr), 0.79 from that at 181 cm⁻¹ (56% Zn, 29% Cr and 14% O) and 0.55 from that at 601 cm⁻¹ (77% O and 23% Cr). The polar vibrations' mean frequency, weighted by what each adds and taken over inverse squares, is 339 cm⁻¹.", "Optical vibrations at Γ, without the longitudinal shift, in cm⁻¹: 178 (×3), 181* (×3), 203 (×3), 307 (×2), 355* (×3), 431 (×3), 444, 450 (×2), 463 (×3), 480 (×2), 495* (×3), 498 (×3), 588 (×3), 601* (×3), 640, 665. Those marked * are infrared-active. The lowest one's kinetic energy is 95% Zn, and the highest one's 100% O. With the field that a long polar wave brings, the highest frequency in any direction is 686 cm⁻¹, and that vibration's kinetic energy is 72% O and 26% Cr."]}, "run_times": {"this_calculation": ["Our DFT code, PBEsol+U single point, 2 runs (28 atoms, spin-polarised): 76 s (36 k-points) and 81 s (150 k-points) on 4 vCPUs (Intel Xeon).", "Our DFT code, PBEsol+U relaxation (28 atoms, 36 k-points, spin-polarised, 4 steps): 55 s on 16 vCPUs (Intel Xeon).", "Our DFT code, PBEsol+U single point with band energies, 3 runs (28 atoms, 150 k-points, spin-polarised): from 36 s (bands at 34 k-points) to 2.0 min (bands at 65 k-points) on 16 vCPUs, summing to 3.8 min.", "Our DFT code, PBEsol+U DFPT Γ-point phonons, permittivity and Born charges with their ground state (28 atoms, 64 k-points, spin-polarised): 37 min on 16 vCPUs (Intel Xeon).", "Together these used 11 vCPU-hours."]}}